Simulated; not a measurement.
{"formula": "Ta4Pd3Se12", "space_group": "C2/m", "property": "plasma frequency and Fermi velocity", "method": {"name": "r²SCAN+rVV10", "program": "The DFT code and BoltzTraP2 26.3.1", "known_error": "In our tests on 28 metals, its plasma frequencies missed the measured ones by 13% in the median and were mostly too high, most of all in the magnets Fe and FeSn, at 1.7 and 2.6 times the measured."}, "notes": ["BoltzTraP2 interpolated the bands from 1202 irreducible k-points. The sums over the Fermi surface are at 300 K, without spin–orbit coupling. The plasma frequency is Drude's, unscreened. All electrons are taken to have one mean free path λ, which isn't calculated. Correlations that make electrons heavier are left out."], "structure": {"cell": {"a": 13.343, "b": 3.514, "c": 18.839, "beta": 107.09}, "sites": [["Pd", "2a", 0, 0, 0], ["Pd", "4i", 0.0372, 0, 0.2869], ["Ta", "4i", 0.3465, 0, 0.5893], ["Ta", "4i", 0.4874, 0, 0.8477], ["Se", "4i", 0.0171, 0, 0.416], ["Se", "4i", 0.1205, 0, 0.9238], ["Se", "4i", 0.1367, 0, 0.1189], ["Se", "4i", 0.3047, 0, 0.4408], ["Se", "4i", 0.3255, 0, 0.7212], ["Se", "4i", 0.3994, 0, 0.2378]], "relaxed_in": "r²SCAN+rVV10", "starting_structure": "a calculated one from the Open Quantum Materials Database"}, "values": {"plasma_frequency_eV": 1.88, "rms_fermi_velocity_1e5_m_per_s": 2.93, "resistivity_times_mean_free_path_1e-16_ohm_m2": 43.5, "lowest_plasma_frequency_eV": 0.5, "highest_plasma_frequency_eV": 2.79, "resistivity_times_mean_free_path_along_best_axis_1e-16_ohm_m2": 21.5, "resistivity_times_mean_free_path_along_worst_axis_1e-16_ohm_m2": 653}, "ground_state": {"method": "r²SCAN+rVV10", "program": "dft", "energy_above_hull_meV_per_atom": 29, "magnetic_order": "none"}, "notes_on_the_results": {"notes": ["The plasma frequency is 2.79 eV along b, 1.60 along a and 0.50 normal to the ab plane, with a root mean square of 1.88. On their own k-mesh, these sums have 0.35 states per eV and atom at the Fermi level.", "The resistivity times λ is 21.5 × 10⁻¹⁶ Ω m² along b, 47.8 along a and 653 normal to the ab plane, with a harmonic mean of 43.5."]}, "run_times": {"this_property": ["r²SCAN+rVV10 single point with band energies, 8 runs (19 atoms, 144 k-points): from 40 s (bands at 320 k-points) to 2.6 min (bands at 601 k-points) on 16 vCPUs, summing to 12 min.", "BoltzTraP2, band interpolation and Boltzmann transport, 4 runs (19 atoms, 6 bands): from 2 s (62 irreducible k-points) to 6 s (1,202 irreducible k-points) on 4 vCPUs (AMD EPYC), summing to 13 s.", "Together these used 3.2 vCPU-hours."]}}